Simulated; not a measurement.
{"formula": "Ba2CaCuGa2F14", "space_group": "C2/c", "property": "orbital make-up of the electronic states", "method": {"name": "r²SCAN+U (U = 3 eV on Cu), with Löwdin's projections of the states", "program": "our DFT code", "known_error": "In our tests on eleven compounds of Cr to Ni, VASP's U, which acts on other orbitals than our DFT code's, gave the d states 1 to 9 points more of the valence edge, in one made the lowest empty state another band's, and moved the d states' centre up by up to 0.4 eV and the anion's p down by up to 0.6 in the five where those were compared, while another choice of orbitals often changes a share by 10 to 60% of itself."}, "notes": ["Our DFT code projects the states on free atoms' orbitals, made orthogonal by Löwdin's method, and our own script averages over energy, so counts and shares are approximate.", "A shell's centre is the mean energy of the middle 80% of its filled states, over all its element's atoms, and its marks are the means around their 10% and 90% points. Its count includes its share of the bonds, so a formally empty shell has one too.", "What a shell has below the lowest energy that is counted, as in the 2s bands of N, O and F, is left out, so its count can be short.", "Energies are from the valence-band top, and states are counted down to −12 eV, or −17 for Ba 5p and Ga 4s. A shell may have gaps between its marks, so its centre is a mean and needn't be a level. Weight in a distant band can pull a mark far out, and the centre too.", "The U lowers the filled states of the shell that it acts on and raises the empty ones, so these figures depend on its size.", "The shares of the highest filled and the lowest empty state are means over any states that are degenerate with them. Those within 0.3 eV can differ, since a flatter band nearby can outweigh that state.", "The rest of the states lies in shells that aren't named, such as most elements' outer s, or in no orbital, as between the atoms. Most metals' empty p shells aren't projected on, so their neighbours' counts and shares take in part of that weight.", "The empty d shells of Ba and Ca are projected on for the shares, and not for the counts.", "The d shells of Ba and Ca are wide enough to take in part of the neighbours' states, so their weight in the filled states can be too high.", "These states are calculated without spin–orbit coupling, which would split Ba 5p.", "The remaining notes are on the crystal's structure and ground state.", "In our tests on five chlorides and bromides, the gap in r²SCAN with a U was up to 1.5 eV too narrow. We have tested no fluoride, whose gap may be several eV too narrow.", "r²SCAN+U can choose the wrong magnetic order, or give one to a crystal that really has none."], "caution": "The crystal's structure or ground state is in some doubt; see the notes after the results.", "values": {"filled_shells": {"Ba 5p": {"electrons_per_atom": 5.9, "centre_eV": -9.42, "lower_mark_eV": -9.5, "upper_mark_eV": -8.4}, "Cu 3d": {"electrons_per_atom": 9.1, "centre_eV": -2.38, "lower_mark_eV": -4.7, "upper_mark_eV": -0.5}, "Ga 4s": {"electrons_per_atom": 0.4, "centre_eV": -5.85, "lower_mark_eV": -6.1, "upper_mark_eV": -5.1}, "Ga 4p": {"electrons_per_atom": 0.6, "centre_eV": -3.94, "lower_mark_eV": -5.2, "upper_mark_eV": -2.7}, "F 2p": {"electrons_per_atom": 5.7, "centre_eV": -2.46, "lower_mark_eV": -4.4, "upper_mark_eV": -1.3}}, "shares_within_0.3_eV_of_the_valence_band_top_percent": {"Cu 3d": 61, "F 2p": 36, "the rest": 3}, "shares_within_0.3_eV_of_the_conduction_band_bottom_percent": {"Cu 3d": 78, "F 2p": 17, "the rest": 4}, "shares_of_the_highest_filled_state_percent": {"Cu 3d": 61, "F 2p": 36, "the rest": 2}, "shares_of_the_lowest_empty_state_percent": {"Cu 3d": 78, "F 2p": 16, "Ba 5d": 1, "the rest": 5}, "other_spins_edge_below_the_valence_band_top_eV": 0.48, "other_spins_edge_above_the_conduction_band_bottom_eV": 2.69, "top_and_bottom_have_opposite_spins": false}, "structure": {"cell": {"a": 13.742, "b": 5.324, "c": 14.681, "beta": 91.78}, "sites": [["Ba", "8f", 0.1911, 0.4388, 0.12], ["Ca", "4e", 0, 0.9218, 0.25], ["Cu", "4a", 0, 0, 0], ["Ga", "8f", 0.1198, 0.4795, 0.376], ["F", "8f", 0.0078, 0.4323, 0.6555], ["F", "8f", 0.0554, 0.0606, 0.116], ["F", "8f", 0.0844, 0.2979, 0.4813], ["F", "8f", 0.1229, 0.2058, 0.2952], ["F", "8f", 0.1316, 0.2286, 0.9526], ["F", "8f", 0.1586, 0.3025, 0.7779], ["F", "8f", 0.2495, 0.0768, 0.5916]], "relaxed_in": "r²SCAN+U (U = 3 eV on Cu)", "starting_structure": "a calculated one from the Materials Project"}, "ground_state": {"method": "r²SCAN+U", "program": "our DFT code", "energy_above_hull_meV_per_atom": 0, "magnetic_order": "ferromagnetic", "kind_of_order_is_decided_in_this_method": false}, "notes_on_the_results": {"notes": ["The highest energy at which Ba 5p holds most of the states is −9.25 eV, and the next band begins 3.00 eV above that.", "The remaining notes are on the crystal's structure and ground state.", "The magnetic order is undecided, since the lowest states are too close to rank with confidence.", "The electrons with a U may settle in several states, and this is the lowest that a search found in this cell."]}, "run_times": {"this_property": ["Our DFT code, r²SCAN+U single point with density of states, 2 runs (40 atoms, 75 k-points, 484-point k-mesh for the density of states, spin-polarised): 5.8 to 6.1 min each on 16 vCPUs (AMD EPYC).", "Of these, the runs added for the analysis of the shells (methods run: r²SCAN+U) used 93 vCPU-minutes.", "Of these, the runs added for the analysis of the band edges (methods run: r²SCAN+U) used 98 vCPU-minutes.", "A calculation may also rest on runs that weren't added for it."]}}